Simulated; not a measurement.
{"formula": "SbTe3", "space_group": "C2/m", "property": "plasma frequency and Fermi velocity", "method": {"name": "r²SCAN+rVV10", "program": "The DFT code and BoltzTraP2 26.3.1", "known_error": "In our tests on 28 metals, its plasma frequencies missed the measured ones by 13% in the median and were mostly too high, most of all in the magnets Fe and FeSn, at 1.7 and 2.6 times the measured."}, "notes": ["BoltzTraP2 interpolated the bands from 3496 irreducible k-points. The sums over the Fermi surface are at 300 K, without spin–orbit coupling. The plasma frequency is Drude's, unscreened. All electrons are taken to have one mean free path λ, which isn't calculated. Correlations that make electrons heavier are left out."], "values": {"plasma_frequency_eV": 9.56, "rms_fermi_velocity_1e5_m_per_s": 14.1, "resistivity_times_mean_free_path_1e-16_ohm_m2": 7.7, "lowest_plasma_frequency_eV": 9.23, "highest_plasma_frequency_eV": 10.02, "resistivity_times_mean_free_path_along_best_axis_1e-16_ohm_m2": 7.11, "resistivity_times_mean_free_path_along_worst_axis_1e-16_ohm_m2": 8.14}, "structure": {"cell": {"a": 7.649, "b": 4.386, "c": 7.854, "beta": 108.38}, "sites": [["Sb", "2a", 0, 0, 0], ["Te", "2d", 0, 0.5, 0.5], ["Te", "4i", 0.2548, 0, 0.7616]], "relaxed_in": "r²SCAN+rVV10", "starting_structure": "a calculated one from the Alexandria database"}, "ground_state": {"method": "r²SCAN+rVV10", "program": "dft", "energy_above_hull_meV_per_atom": 111, "magnetic_order": "none"}, "notes_on_the_results": {"notes": ["The plasma frequency is 10.02 eV normal to the ab plane, 9.41 along a and 9.23 along b, with a root mean square of 9.56. On their own k-mesh, these sums have 0.55 states per eV and atom at the Fermi level.", "The resistivity times λ is 7.11 × 10⁻¹⁶ Ω m² at 4° from the normal to the ab plane, 7.92 at 4° from a and 8.14 along b, with a harmonic mean of 7.70.", "The remaining notes are on the crystal's structure and ground state.", "The crystal's structure is within 0.1 Å of space group R-3m."]}, "run_times": {"this_property": ["r²SCAN+rVV10 single point with band energies (4 atoms, 375 k-points, bands at 168 k-points): 14 s on 4 vCPUs (AMD EPYC).", "r²SCAN+rVV10 single point with band energies, 6 runs (4 atoms, 375 k-points): from 5 s (bands at 320 k-points) to 25 s (bands at 3,496 k-points) on 16 vCPUs (AMD EPYC), summing to 66 s.", "BoltzTraP2, band interpolation and Boltzmann transport, 3 runs (4 atoms, 3 bands): from 10 s (168 irreducible k-points) to 13 s (1,166 irreducible k-points) on 4 vCPUs (AMD EPYC), summing to 34 s.", "BoltzTraP2, band interpolation and Boltzmann transport (4 atoms, 3 bands, 3,496 irreducible k-points): 28 s on 32 vCPUs (AMD EPYC).", "Together these used 36 vCPU-minutes."]}}